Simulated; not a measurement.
{"material": "amorphous SiO₂/largely crystalline HfO₂ with an oxide layer of 50% Cs and 50% Nb", "family": "dipole layers between amorphous silica and largely crystalline hafnia", "design": {"dopant": "Cs", "codopant": "Nb", "share": 50}, "added_cations_1e14_per_cm2": {"Cs": 3.63, "Nb": 3.63}, "method": "Learned potentials made this structure. NEP89 quenched the two films, and PET-MAD relaxed them, and then, with every mass set to 25 u, melted the middle of the stack at 5000 K, held it at 3200 K for 4.5 ps, cooled it to 1400 K in 9 ps and then to 100 K, and relaxed it. r²SCAN at 500 eV (PAW, Γ point, dipole correction) then relaxed it for up to 12 steps, towards 0.12 eV/Å. Atoms tagged 0 stayed where the potentials put them, and those tagged 2 moved as one body. The undoped stacks' and crystalline oxides' values were calculated beforehand in the DFT code, with the same PAW files. A threshold shift is the vacuum step of a blank, which is the same stack with a layer of HfO₂, less this stack's.", "check_against_measurements": "This method missed its check: for six elements, differences between mean shifts were 0.32 V off, where 0.25 was allowed and predicting no change gives 0.44. That supports a large change's direction, and not its size. The other quantities are unchecked. No measured shift was compared for Cs. No measured shift was compared for Nb.", "limits": "There is no silicon channel, gate metal or fixed charge, and the layer was put at the interface by hand. The potentials have no explicit long-range electrostatics. PET-MAD's energies favour large dipoles more than r²SCAN's do, so it probably exaggerates differences between layers. The slab's free faces can set its gap. The melt's height is fixed by an assumed volume for each oxide, which the added thickness mostly repeats.", "note": "This is one small glass. Its step scatters from glass to glass by 0.6 to 1.2 V, depending on the layer, so only the mean of many is a prediction. A state's shares are as the DFT code divides it among the atoms, and another division would give other shares.", "zero_of_the_shifts": "The blank only adds HfO₂ to HfO₂, which should shift nothing, yet its vacuum step lies 0.26 ± 0.05 V from that of the stack with no layer, for an unknown cause. So the zero of these shifts is unsure by about that much, and those from the blank were mostly more negative than the measured ones.", "threshold_shift_of_all_cells_V": {"mean": -1.12, "standard_error": 0.103, "cells": 126, "mean_from_the_stack_with_no_layer": -0.86}, "r2SCAN": {"vacuum_step_hafnia_less_silica_eV": -1.525, "slab_gap_eV": 2.812, "highest_filled_state_shares": {"Si": 0.05, "O": 0.93, "Hf": 0.0, "Nb": 0.0, "Cs": 0.02}, "lowest_empty_state_shares": {"Si": 0.0, "O": 0.34, "Hf": 0.07, "Nb": 0.59, "Cs": 0.0}, "threshold_shift_V": -0.392, "largest_force_left_eV_per_angstrom": 0.281, "dopants": {"Cs": {"effective_coordination_number": 7.24, "oxygen_bond_angstrom": 3.124, "share_of_its_oxygens_on_Si": 0.56, "share_of_its_oxygens_on_Hf": 0.44}, "Nb": {"effective_coordination_number": 5.39, "oxygen_bond_angstrom": 1.966, "share_of_its_oxygens_on_Si": 0.0, "share_of_its_oxygens_on_Hf": 0.84}}, "Si_O_Si_bridges": 45, "oxygens_on_one_Si": 6, "O_O_bonds": 0}, "structure_from_the_learned_potentials": {"cell_angstrom": [10.5, 10.5, 30.0], "elements": "Si Si O O Si O Si O O O O O Si O O O Si O O O O Si O O Si O O O O O Si O O O O O O Si O O Si O O O Si O O O O O O Si O Si O O O Si O Si Si O Si Si Si Si Si O Si O Si O O O O Hf O Hf O O Hf O O Hf Hf Hf O Hf Hf O Hf O O O O O O O O Hf Hf O O O Hf Hf O Hf O O O O O Hf O O Hf Hf O O O Hf O O O O O Hf O O O Hf Hf O O O O Hf Hf Hf O O O O O Nb Cs Cs Nb Nb O O Nb O O O O O O Cs O Cs O O", "tags": "11101100101010010100111100111001100011101110011100100000011110100000011022212222111112112111122221212221221222112112221111211121112221221121212111111111111111111111", "positions_angstrom": [[9.937, 9.018, 11.041], [2.131, 4.845, 10.281], [9.712, 7.771, 9.996], [8.092, 8.083, 7.824], [0.246, 3.011, 9.105], [0.854, 0.052, 16.375], [3.524, 4.917, 7.85], [3.116, 3.634, 6.906], [2.876, 0.685, 10.649], [4.098, 6.416, 5.358], [4.398, 4.968, 12.243], [0.769, 2.7, 5.929], [2.641, 1.66, 14.25], [2.774, 8.664, 6.328], [2.64, 6.227, 7.491], [7.666, 1.692, 9.741], [5.498, 5.743, 5.99], [0.71, 4.544, 9.582], [1.29, 6.825, 5.402], [4.812, 10.078, 5.922], [3.597, 9.634, 12.575], [4.413, 6.139, 11.083], [9.095, 8.663, 12.416], [5.06, 1.704, 9.284], [6.309, 0.128, 6.116], [5.06, 5.32, 7.497], [6.411, 9.176, 12.595], [2.031, 4.065, 11.714], [3.326, 4.311, 9.329], [6.863, 2.955, 7.56], [2.055, 2.389, 6.885], [8.492, 1.542, 12.333], [2.817, 6.295, 10.629], [10.346, 6.828, 7.743], [1.585, 2.335, 8.443], [8.13, 5.674, 8.838], [1.777, 0.854, 13.133], [8.831, 1.345, 10.821], [2.525, 5.106, 14.149], [6.619, 6.899, 5.934], [2.25, 10.354, 11.911], [10.162, 2.271, 10.389], [4.688, 7.494, 11.87], [3.594, 10.123, 8.357], [2.75, 7.057, 6.097], [7.433, 7.013, 11.308], [5.602, 5.811, 10.058], [5.091, 9.81, 10.434], [6.418, 1.572, 5.357], [9.166, 7.465, 5.502], [9.612, 0.371, 18.106], [3.431, 10.082, 6.751], [10.021, 4.987, 5.992], [7.791, 7.989, 6.217], [2.642, 0.963, 6.387], [6.151, 4.342, 5.383], [6.517, 0.387, 7.701], [7.61, 7.999, 12.572], [1.019, 9.363, 11.487], [4.158, 0.403, 9.651], [3.114, 4.251, 12.904], [9.66, 3.036, 7.912], [7.246, 5.613, 10.361], [9.029, 7.041, 8.664], [10.364, 6.546, 6.132], [6.956, 3.012, 5.926], [6.589, 1.735, 8.587], [8.534, 3.008, 5.53], [9.867, 3.431, 6.337], [7.633, 4.397, 11.246], [4.964, 9.069, 11.847], [7.341, 9.453, 5.664], [6.091, 7.266, 24.637], [8.483, 9.014, 22.63], [3.283, 0.265, 24.584], [2.92, 1.95, 20.473], [5.762, 2.015, 22.826], [9.9, 0.262, 23.115], [6.09, 0.266, 24.637], [3.234, 9.016, 22.627], [5.678, 7.379, 19.129], [4.221, 7.282, 20.874], [7.256, 6.937, 20.258], [8.05, 7.267, 15.986], [3.627, 1.687, 17.006], [7.235, 9.014, 24.214], [4.039, 3.55, 16.597], [2.65, 8.716, 20.071], [4.649, 7.265, 23.11], [7.393, 3.963, 20.383], [8.744, 5.526, 20.558], [8.537, 5.385, 15.8], [0.672, 4.575, 17.064], [5.762, 5.514, 22.825], [3.233, 2.016, 22.628], [0.841, 0.262, 24.64], [3.233, 5.518, 22.628], [7.045, 3.824, 17.659], [8.531, 3.766, 24.589], [8.721, 2.175, 20.414], [1.986, 5.512, 24.215], [6.09, 3.766, 24.639], [0.511, 9.014, 22.827], [9.549, 2.578, 16.109], [7.236, 5.514, 24.215], [1.986, 2.013, 24.215], [4.847, 5.459, 19.082], [7.235, 2.014, 24.215], [0.841, 3.763, 24.643], [3.282, 3.765, 24.583], [9.632, 5.594, 18.724], [9.724, 7.287, 21.058], [8.483, 2.016, 22.631], [3.295, 5.31, 20.548], [6.896, 1.588, 19.559], [3.283, 7.266, 24.586], [9.899, 7.263, 23.115], [4.65, 3.766, 23.111], [9.308, 0.255, 20.907], [4.599, 0.463, 20.901], [10.36, 7.238, 16.68], [8.963, 4.162, 17.281], [0.511, 5.513, 22.828], [1.8, 2.508, 15.401], [5.186, 0.418, 17.409], [9.257, 8.495, 18.741], [0.51, 2.013, 22.83], [2.386, 4.485, 16.035], [4.564, 3.699, 21.013], [8.871, 9.107, 16.007], [0.843, 7.263, 24.64], [1.988, 9.012, 24.214], [9.899, 3.763, 23.116], [9.781, 3.79, 21.077], [8.532, 7.265, 24.59], [8.532, 0.264, 24.588], [2.082, 0.095, 20.322], [5.84, 3.645, 19.204], [4.65, 0.266, 23.112], [8.529, 8.862, 20.497], [5.761, 9.016, 22.824], [6.514, 7.351, 17.267], [8.483, 5.517, 22.63], [2.564, 6.185, 17.117], [6.699, 9.318, 19.649], [5.547, 0.271, 19.273], [7.384, 0.636, 14.712], [6.536, 4.126, 13.917], [0.924, 6.418, 18.05], [0.202, 1.657, 17.279], [4.367, 2.134, 18.978], [1.958, 1.876, 18.118], [10.26, 9.213, 17.285], [1.423, 8.475, 18.29], [3.655, 0.798, 15.159], [1.828, 6.618, 19.825], [2.101, 3.74, 20.259], [4.238, 8.947, 18.912], [9.318, 10.332, 10.376], [3.848, 8.409, 15.574], [7.464, 7.359, 14.076], [9.911, 3.895, 13.002], [3.54, 2.79, 13.452], [9.705, 2.719, 18.71]]}, "structure_after_r2SCAN": {"cell_angstrom": [10.5, 10.5, 30.0], "elements": "Si Si O O Si O Si O O O O O Si O O O Si O O O O Si O O Si O O O O O Si O O O O O O Si O O Si O O O Si O O O O O O Si O Si O O O Si O Si Si O Si Si Si Si Si O Si O Si O O O O Hf O Hf O O Hf O O Hf Hf Hf O Hf Hf O Hf O O O O O O O O Hf Hf O O O Hf Hf O Hf O O O O O Hf O O Hf Hf O O O Hf O O O O O Hf O O O Hf Hf O O O O Hf Hf Hf O O O O O Nb Cs Cs Nb Nb O O Nb O O O O O O Cs O Cs O O", "tags": "11101100101010010100111100111001100011101110011100100000011110100000011022212222111112112111122221212221221222112112221111211121112221221121212111111111111111111111", "positions_angstrom": [[9.941, 8.978, 11.004], [2.19, 4.736, 10.331], [9.742, 7.739, 9.973], [8.092, 8.083, 7.824], [0.249, 2.996, 9.107], [1.672, -0.545, 16.311], [3.524, 4.917, 7.85], [3.116, 3.634, 6.906], [2.924, 0.596, 10.651], [4.098, 6.416, 5.358], [4.538, 4.793, 12.246], [0.769, 2.7, 5.929], [2.997, 1.275, 14.106], [2.774, 8.664, 6.328], [2.64, 6.227, 7.491], [7.672, 1.676, 9.74], [5.498, 5.743, 5.99], [0.74, 4.497, 9.664], [1.29, 6.825, 5.402], [4.812, 10.078, 5.922], [3.594, 9.383, 12.451], [4.486, 5.982, 11.112], [9.104, 8.587, 12.371], [5.08, 1.672, 9.315], [6.309, 0.128, 6.116], [5.06, 5.32, 7.497], [6.456, 9.074, 12.568], [2.162, 3.89, 11.73], [3.354, 4.273, 9.316], [6.863, 2.955, 7.56], [2.055, 2.389, 6.885], [8.523, 1.49, 12.326], [2.872, 6.171, 10.738], [10.346, 6.828, 7.743], [1.585, 2.335, 8.443], [8.13, 5.674, 8.838], [1.886, 0.619, 13.126], [8.848, 1.312, 10.804], [2.833, 4.709, 14.251], [6.619, 6.899, 5.934], [2.29, 10.186, 11.842], [10.172, 2.225, 10.373], [4.835, 7.339, 11.861], [3.594, 10.123, 8.357], [2.75, 7.057, 6.097], [7.457, 7.011, 11.125], [5.621, 5.669, 10.026], [5.143, 9.723, 10.396], [6.418, 1.572, 5.357], [9.166, 7.465, 5.502], [9.987, -0.213, 17.397], [3.431, 10.082, 6.751], [10.021, 4.987, 5.992], [7.791, 7.989, 6.217], [2.642, 0.963, 6.387], [6.151, 4.342, 5.383], [6.517, 0.387, 7.701], [7.629, 7.885, 12.457], [1.023, 9.265, 11.418], [4.203, 0.344, 9.654], [3.298, 3.983, 12.885], [9.66, 3.036, 7.912], [7.264, 5.557, 10.304], [9.029, 7.041, 8.664], [10.364, 6.546, 6.132], [6.956, 3.012, 5.926], [6.589, 1.735, 8.587], [8.534, 3.008, 5.53], [9.867, 3.431, 6.337], [7.708, 4.369, 11.201], [5.023, 8.93, 11.789], [7.341, 9.453, 5.664], [6.587, 6.625, 24.299], [8.979, 8.374, 22.292], [3.779, -0.376, 24.246], [3.37, 1.404, 20.157], [6.258, 1.375, 22.488], [10.396, -0.379, 22.777], [6.586, -0.375, 24.299], [3.73, 8.376, 22.289], [6.139, 6.804, 18.901], [4.812, 6.651, 20.62], [7.772, 6.359, 19.942], [8.281, 6.814, 15.667], [3.978, 1.001, 16.772], [7.731, 8.374, 23.876], [4.564, 2.876, 16.535], [3.176, 8.2, 20.015], [5.145, 6.625, 22.772], [7.837, 3.341, 19.996], [9.181, 4.891, 20.246], [9.031, 5.045, 15.59], [1.196, 4.012, 16.961], [6.258, 4.874, 22.487], [3.729, 1.376, 22.29], [1.337, -0.379, 24.302], [3.729, 4.878, 22.29], [7.603, 3.217, 17.282], [9.027, 3.126, 24.251], [9.141, 1.553, 20.086], [2.482, 4.872, 23.877], [6.586, 3.126, 24.301], [1.007, 8.373, 22.489], [10.134, 2.147, 15.776], [7.732, 4.874, 23.877], [2.482, 1.372, 23.877], [5.464, 4.84, 18.818], [7.731, 1.374, 23.877], [1.337, 3.123, 24.305], [3.778, 3.124, 24.245], [10.11, 5.081, 18.447], [10.21, 6.65, 20.721], [8.979, 1.376, 22.293], [3.848, 4.711, 20.202], [7.358, 0.958, 19.174], [3.779, 6.625, 24.248], [10.395, 6.622, 22.777], [5.146, 3.126, 22.773], [9.776, -0.365, 20.523], [5.077, -0.216, 20.604], [11.506, 6.723, 16.436], [9.513, 3.679, 16.956], [1.007, 4.872, 22.49], [2.29, 1.97, 15.435], [5.546, -0.285, 17.091], [9.772, 7.912, 18.334], [1.006, 1.373, 22.492], [2.938, 3.962, 16.096], [5.036, 3.037, 20.665], [9.612, 8.249, 15.625], [1.339, 6.622, 24.302], [2.484, 8.371, 23.876], [10.395, 3.122, 22.778], [10.226, 3.154, 20.739], [9.028, 6.625, 24.252], [9.028, -0.377, 24.25], [2.526, -0.444, 20.186], [6.319, 2.976, 18.76], [5.146, -0.374, 22.774], [9.048, 8.225, 20.129], [6.257, 8.375, 22.486], [6.839, 6.877, 17.006], [8.979, 4.877, 22.292], [3.222, 5.453, 17.397], [7.209, 8.722, 19.347], [5.977, -0.387, 18.948], [8.049, 0.14, 14.807], [6.675, 3.299, 13.61], [1.47, 5.9, 18.049], [0.7, 1.145, 16.991], [4.835, 1.434, 18.689], [2.383, 1.321, 18.019], [10.934, 8.591, 16.982], [1.874, 7.956, 18.338], [4.123, 0.376, 14.805], [2.341, 6.128, 19.835], [2.575, 3.221, 19.958], [4.698, 8.361, 18.72], [9.318, 10.296, 10.361], [4.106, 7.829, 15.333], [7.514, 7.071, 13.865], [10.005, 4.088, 12.853], [3.747, 2.478, 13.275], [10.15, 2.088, 18.378]]}, "run_times": ["melt and quench of 2 cells with the learned potential PET-MAD, 64 runs (164 atoms): 2,175 to 7,073 s each on 4 vCPUs (AMD EPYC, Intel Xeon).", "r²SCAN relaxation, 127 runs (164 atoms): 113 to 1,420 s each on 16 vCPUs (AMD EPYC, Intel Xeon).", "HSE06 single point, 4 runs (164 atoms): 481 to 994 s each on 16 vCPUs (AMD EPYC, Intel Xeon)."]}